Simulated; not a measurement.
{"formula": "LaGe3", "space_group": "R-3m", "property": "shifts of the vibrations at Γ with pressure", "method": {"name": "harmonic modes at Γ, from force constants by perturbation theory in r²SCAN, in cells with 2% less and more volume, with the shape and atoms relaxed", "program": "The DFT code, with our own scripts for the modes and their slopes", "known_error": "In our only test on a metal, Sb, the slope was nearly twice the measured one, while in 14 insulators without moments, half of 62 measured slopes, all under 10 cm⁻¹ per GPa, were met within 0.4."}, "notes": ["A Grüneisen parameter is −d ln ν/d ln V, and a slope is that times the frequency over the bulk modulus, both at zero pressure and 0 K.", "A line whose frequency is imaginary or zero is given no shift.", "Under 50 cm⁻¹ neither a Grüneisen parameter nor a slope counts as a value, since a small error in the forces can change them much.", "In our tests, two codes' Grüneisen parameters differed by up to 0.15 for lines above 170 cm⁻¹, and mostly by up to 0.4 for those from 90 to 150, and none under 90 was compared. For a line near 90 cm⁻¹ that pressure softens fast, they were −5.9 and −4.4.", "A negative frequency is an imaginary one.", "The k-points can move a metal's low modes far: in our tests a denser mesh raised one by half in one metal, and made a large imaginary one real in another.", "Wavevectors q are in the reciprocal axes of the conventional cell."], "caution": "Some of these results are doubtful; see the notes after them.", "structure": {"cell": {"a": 6.425, "c": 22.12}, "sites": [["La", "3a", 0, 0, 0], ["La", "6c", 0, 0, 0.2167], ["Ge", "9e", 0.5, 0, 0], ["Ge", "18h", 0.1361, 0.8639, 0.5575]], "relaxed_in": "r²SCAN", "starting_structure": "a calculated one from the Open Quantum Materials Database"}, "values": {"highest_mode_slope_cm-1_per_GPa": null, "highest_mode_gruneisen_parameter": null, "least_gruneisen_parameter_of_modes_from_50_cm-1": null, "modes": [{"frequency_cm-1": -34, "symmetry": "A2u", "allowed_in": "infrared", "gruneisen_parameter": null, "slope_cm-1_per_GPa": null, "kinetic_energy_and_motion": "Ge 82%, La 18%"}, {"frequency_cm-1": 32, "symmetry": "Eu", "allowed_in": "infrared", "gruneisen_parameter": null, "slope_cm-1_per_GPa": null, "kinetic_energy_and_motion": "Ge 64%, La 36%; stretches Ge–Ge"}, {"frequency_cm-1": 72, "symmetry": "Eu", "allowed_in": "infrared", "gruneisen_parameter": null, "slope_cm-1_per_GPa": null, "kinetic_energy_and_motion": "Ge 91%"}, {"frequency_cm-1": 78, "symmetry": "A2u", "allowed_in": "infrared", "gruneisen_parameter": null, "slope_cm-1_per_GPa": null, "kinetic_energy_and_motion": "La 83%, Ge 17%"}, {"frequency_cm-1": 87, "symmetry": "Eg", "allowed_in": "Raman", "gruneisen_parameter": null, "slope_cm-1_per_GPa": null, "kinetic_energy_and_motion": "La 61%, Ge 39%"}, {"frequency_cm-1": 89, "symmetry": "A1g", "allowed_in": "Raman", "gruneisen_parameter": null, "slope_cm-1_per_GPa": null, "kinetic_energy_and_motion": "La 88%"}, {"frequency_cm-1": 93, "symmetry": "Eu", "allowed_in": "infrared", "gruneisen_parameter": null, "slope_cm-1_per_GPa": null, "kinetic_energy_and_motion": "Ge 86%"}, {"frequency_cm-1": 100, "symmetry": "Eg", "allowed_in": "Raman", "gruneisen_parameter": null, "slope_cm-1_per_GPa": null, "kinetic_energy_and_motion": "Ge 93%"}, {"frequency_cm-1": 106, "symmetry": "A2u", "allowed_in": "infrared", "gruneisen_parameter": null, "slope_cm-1_per_GPa": null, "kinetic_energy_and_motion": "Ge 79%, La 21%; stretches Ge–Ge"}, {"frequency_cm-1": 112, "symmetry": "A1u", "allowed_in": "neither Raman nor infrared", "gruneisen_parameter": null, "slope_cm-1_per_GPa": null, "kinetic_energy_and_motion": "Ge 100%"}, {"frequency_cm-1": 117, "symmetry": "A2g", "allowed_in": "neither Raman nor infrared", "gruneisen_parameter": null, "slope_cm-1_per_GPa": null, "kinetic_energy_and_motion": "Ge 100%"}, {"frequency_cm-1": 119, "symmetry": "Eg", "allowed_in": "Raman", "gruneisen_parameter": null, "slope_cm-1_per_GPa": null, "kinetic_energy_and_motion": "Ge 87%"}, {"frequency_cm-1": 120, "symmetry": "Eu", "allowed_in": "infrared", "gruneisen_parameter": null, "slope_cm-1_per_GPa": null, "kinetic_energy_and_motion": "Ge 73%, La 27%"}, {"frequency_cm-1": 124, "symmetry": "A1u", "allowed_in": "neither Raman nor infrared", "gruneisen_parameter": null, "slope_cm-1_per_GPa": null, "kinetic_energy_and_motion": "Ge 100%"}, {"frequency_cm-1": 132, "symmetry": "A1g", "allowed_in": "Raman", "gruneisen_parameter": null, "slope_cm-1_per_GPa": null, "kinetic_energy_and_motion": "Ge 89%; stretches Ge–Ge"}, {"frequency_cm-1": 139, "symmetry": "Eu", "allowed_in": "infrared", "gruneisen_parameter": null, "slope_cm-1_per_GPa": null, "kinetic_energy_and_motion": "Ge 88%"}, {"frequency_cm-1": 145, "symmetry": "Eu", "allowed_in": "infrared", "gruneisen_parameter": null, "slope_cm-1_per_GPa": null, "kinetic_energy_and_motion": "Ge 51%, La 49%"}, {"frequency_cm-1": 148, "symmetry": "A2u", "allowed_in": "infrared", "gruneisen_parameter": null, "slope_cm-1_per_GPa": null, "kinetic_energy_and_motion": "Ge 62%, La 38%"}, {"frequency_cm-1": 170, "symmetry": "Eg", "allowed_in": "Raman", "gruneisen_parameter": null, "slope_cm-1_per_GPa": null, "kinetic_energy_and_motion": "Ge 81%, La 19%; stretches Ge–Ge"}, {"frequency_cm-1": 179, "symmetry": "Eu", "allowed_in": "infrared", "gruneisen_parameter": null, "slope_cm-1_per_GPa": null, "kinetic_energy_and_motion": "Ge 86%; stretches Ge–Ge"}, {"frequency_cm-1": 212, "symmetry": "A2u", "allowed_in": "infrared", "gruneisen_parameter": null, "slope_cm-1_per_GPa": null, "kinetic_energy_and_motion": "Ge 99%; stretches Ge–Ge"}, {"frequency_cm-1": 218, "symmetry": "A1g", "allowed_in": "Raman", "gruneisen_parameter": null, "slope_cm-1_per_GPa": null, "kinetic_energy_and_motion": "Ge 100%; stretches Ge–Ge"}], "bulk_modulus_GPa": 70, "percent_change_of_axes_for_1_percent_of_volume": {"a": 0.3, "c": 0.4}}, "ground_state": {"method": "r²SCAN", "program": "dft", "energy_above_hull_meV_per_atom": 101, "magnetic_order": "none"}, "notes_on_the_results": {"notes": ["If it's really a metal, free electrons largely hide the infrared lines.", "An imaginary frequency means that in r²SCAN the crystal would distort along that vibration. Moving the atoms along the vibration at 34i cm⁻¹ would lower the space group to R3m.", "No shift counts as a value, since the structure is unstable as calculated.", "Its harmonic spectrum, by frozen waves, has a mode of 49i cm⁻¹ at q = (0, 0, 3/2), so the crystal may distort at 0 K, and all of this is for the undistorted structure.", "The remaining notes are on the crystal's structure and ground state.", "Another structure of this formula, one built by analogy in space group Cmcm, lies 22 meV per atom below the crystal."]}, "run_times": {"this_property": ["r²SCAN relaxation in a fixed cell, 7 runs (12 atoms, 432 k-points): from 11 s (1 step) to 23 s (3 steps) on 16 vCPUs (AMD EPYC), summing to 2.0 min.", "r²SCAN DFPT Γ-point phonons with their ground state, 3 runs (12 atoms, 432 k-points): 25 to 28 min each on 16 vCPUs (AMD EPYC), summing to 78 min.", "Together these used 21 vCPU-hours."]}}